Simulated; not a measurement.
{"formula": "LiTl2AgS4", "space_group": "I-4", "property": "orbital make-up of the electronic states", "method": {"name": "r²SCAN+rVV10, with Löwdin's projections of the states", "program": "our DFT code", "known_error": "In our tests on 61 crystals, our DFT code and VASP agreed within 0.05 eV on a centre and 1 point on a share nine times in ten, but another choice of orbitals often changes a share by 10 to 60% of itself, and typically moves a centre by 0.1 eV, or by 0.3 for an early metal's d and 0.7 for a metal's p."}, "notes": ["Our DFT code projects the states on free atoms' orbitals, made orthogonal by Löwdin's method, and our own script averages over energy, so counts and shares are approximate.", "A shell's centre is the mean energy of the middle 80% of its filled states, over all its element's atoms, and its marks are the means around their 10% and 90% points. Its count includes its share of the bonds, so a formally empty shell has one too.", "Energies are from the valence-band top, and states are counted down to −12 eV, or −17 for Tl 6s, Tl 6p and S 3p. A shell may have gaps between its marks, so its centre is a mean and needn't be a level. Weight in a distant band can pull a mark far out, and the centre too.", "The shares of the highest filled and the lowest empty state are means over any states that are degenerate with them. Those within 0.3 eV can differ, since a flatter band nearby can outweigh that state.", "The rest of the states lies in shells that aren't named, such as most elements' outer s, or in no orbital, as between the atoms. At the lowest empty state it is so large that the named shells are a poor description. Most metals' empty p shells aren't projected on, so their neighbours' counts and shares take in part of that weight.", "These states are calculated without spin–orbit coupling, which would split Tl 6p.", "The remaining notes are on the crystal's structure and ground state.", "r²SCAN+rVV10 puts Cu's and Ag's filled d levels too high, so such a compound's gap is typically 0.6 to 1.1 eV too narrow, and can close."], "structure": {"cell": {"a": 5.807, "c": 11.531}, "sites": [["Li", "2a", 0, 0, 0], ["Tl", "2b", 0, 0, 0.5], ["Tl", "2c", 0, 0.5, 0.25], ["Ag", "2d", 0, 0.5, 0.75], ["S", "8g", 0.239, 0.2417, 0.8788]], "relaxed_in": "r²SCAN+rVV10", "starting_structure": "a calculated one from the Open Quantum Materials Database"}, "values": {"filled_shells": {"Tl 6s": {"electrons_per_atom": 1.2, "centre_eV": -6.64, "lower_mark_eV": -12.6, "upper_mark_eV": -4.3}, "Tl 6p": {"electrons_per_atom": 1.5, "centre_eV": null, "lower_mark_eV": null, "upper_mark_eV": -1.6}, "Ag 4d": {"electrons_per_atom": 9.8, "centre_eV": -2.76, "lower_mark_eV": -3.8, "upper_mark_eV": -0.7}, "S 3p": {"electrons_per_atom": 4.7, "centre_eV": -2.37, "lower_mark_eV": -5.1, "upper_mark_eV": -0.5}}, "shares_within_0.3_eV_of_the_valence_band_top_percent": {"S 3p": 72, "Ag 4d": 23, "Tl 6p": 1, "the rest": 4}, "shares_within_0.3_eV_of_the_conduction_band_bottom_percent": {"S 3p": 41, "Tl 6s": 24, "Ag 4d": 2, "the rest": 33}, "shares_of_the_highest_filled_state_percent": {"S 3p": 75, "Ag 4d": 21, "the rest": 3}, "shares_of_the_lowest_empty_state_percent": {"S 3p": 32, "Tl 6s": 26, "the rest": 42}}, "ground_state": {"method": "r²SCAN+rVV10", "program": "our DFT code", "energy_above_hull_meV_per_atom": 12, "magnetic_order": "none"}, "notes_on_the_results": {"notes": ["Part of Tl 6p lies far down, among the s bands, which pull its lower mark down to −13.2 eV, and can pull its centre too, which comes out at −5.34 eV, so neither is given as a value."]}, "run_times": {"this_property": ["Our DFT code, r²SCAN+rVV10 single point with density of states (8 atoms, 6×6×6 k-mesh, 11×11×11 k-mesh for the density of states): 36 s on 16 vCPUs (Intel Xeon)."]}}